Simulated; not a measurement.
{"formula": "YNbB3", "space_group": "P2_1/m", "property": "relaxed structure and formation energy", "method": {"name": "r²SCAN", "program": "dft", "known_error": "On alloys and other crystals with few anions or none in our tests, it missed measured formation enthalpies by 0.05 eV per atom and volumes by 1.5% on average. Its competing phases and elements may have used any of our builds. Put on one zero, their energies agreed within 0.13 meV per atom in nine of ten, but about one magnetic run in fifty ended in another state."}, "notes": ["A learned potential took the relaxation's first steps, and DFT finished it. No distortion of lower symmetry was looked for, except any that an order of spins or orbitals brings, so the crystal may be unstable against one.", "The hull is built from a list of measured and predicted phases of these elements, in the same method. Most of those were relaxed by a learned potential and then loosely by DFT, which in a few left the potential's cell as it was.", "In our tests the cohesive energies of 22 transition metals missed by 0.4 eV per atom on average, and a compound carries its elements' errors in proportion.", "The states at the Fermi level are averaged over about 0.1 eV.", "A label such as B1 counts that element's sites, in the structure's order.", "The formation energy is relative to hcp Y (ferromagnetic in r²SCAN, unlike the real metal; the moments lower that metal by about 40 meV per Y atom), bcc Nb and α-rhombohedral B.", "Our list of phases has no other structure of this formula, so none was compared."], "structure": {"cell": {"a": 5.545, "b": 3.163, "c": 7.077, "beta": 100.41}, "sites": [["Y", "2e", 0.185, 0.25, 0.2156], ["Nb", "2e", 0.3052, 0.25, 0.722], ["B", "2e", 0.5686, 0.25, 0.0261], ["B", "2e", 0.5852, 0.25, 0.5066], ["B", "2e", 0.9186, 0.25, 0.5055]], "relaxed_in": "r²SCAN", "before_relaxation": {"source": "a guess, made by putting other elements into another crystal's structure, and relaxing or resizing it with learned potentials", "space_group": "P2_1/m", "cell": {"a": 5.59, "b": 3.163, "c": 7.049, "beta": 99.54}, "sites": [["Y", "2e", 0.1908, 0.25, 0.2159], ["Nb", "2e", 0.301, 0.25, 0.7235], ["B", "2e", 0.566, 0.25, 0.0219], ["B", "2e", 0.5837, 0.25, 0.5055], ["B", "2e", 0.9183, 0.25, 0.5049]]}}, "values": {"formation_energy_eV_per_atom": -0.742, "energy_above_hull_meV_per_atom": 7, "cohesive_energy_eV_per_atom": 6.57, "band_gap_eV": 0.0, "states_at_fermi_level_per_eV_per_atom": 0.24, "unenhanced_sommerfeld_coefficient_mJ_per_K2_per_mol_of_atoms": 0.56, "density_g_per_cm3": 5.83, "volume_Å3_per_atom": 12.21, "magnetic_order": "none", "dimensions_of_bonding": 3, "is_polar": false, "nearest_neighbours_Å": {"B–B": 1.76, "Nb–B": 2.36, "Y–B": 2.66}, "neighbours": {"Y": "10 B (9 at 2.66 to 2.85 and 1 at 3.44 Å), 2 Y at 3.16 Å and 5 Nb (2 at 3.20, 2 at 3.24 and 1 at 3.52 Å)", "Nb": "9 B at 2.36 to 2.43 Å, 2 Nb at 3.16 Å and 5 Y (2 at 3.20, 2 at 3.24 and 1 at 3.52 Å)", "B1": "2 B at 1.76 Å (127° apart), 3 Nb (1 at 2.37 and 2 at 2.39 Å) and 4 Y (1 at 2.71, 2 at 2.85 and 1 at 3.44 Å)", "B2": "3 B (2 at 1.84 and 1 at 1.85 Å), 3 Nb (1 at 2.36 and 2 at 2.42 Å) and 3 Y (2 at 2.66 and 1 at 2.74 Å)", "B3": "3 B (2 at 1.83 and 1 at 1.85 Å), 3 Nb (1 at 2.40 and 2 at 2.43 Å) and 3 Y (2 at 2.67 and 1 at 2.74 Å)"}, "lowest_mixture_of_other_formulas": [{"formula": "YNbB4", "space_group": "P6/mmm", "share_of_atoms": 0.8, "formation_energy_eV_per_atom": -0.794, "structure_is_from": "OQMD"}, {"formula": "NbB", "space_group": "Cmcm", "share_of_atoms": 0.133, "formation_energy_eV_per_atom": -0.851, "structure_is_from": "the Materials Project"}, {"formula": "Y", "share_of_atoms": 0.067}], "energy_above_that_mixture_meV_per_atom": 7}, "notes_on_the_results": {"notes": ["The relaxed crystal is itself among the listed phases, one built by analogy with a form of YWB₃.", "No lower state came from starting with parallel or opposed spins.", "Its electrons could fill whole bands, but these overlap the next by at least 1.84 eV."]}, "run_times": {"relaxation_and_ground_state": ["The learned potential PET-MAD, first guess at the structure, which DFT may not use (10 atoms): 11 s on 4 vCPUs (Intel Xeon).", "r²SCAN single point, 5 runs (10 atoms): from 9 s (270 k-points, light settings) to 10 s (280 k-points, light settings) on 4 vCPUs (AMD EPYC), summing to 47 s.", "r²SCAN single point, 9 runs: from 6 s (10 atoms, 270 k-points, spin-polarised, light settings) to 20 s (20 atoms, 144 k-points, spin-polarised, light settings) on 16 vCPUs (AMD EPYC), summing to 1.8 min.", "r²SCAN relaxation (10 atoms, 320 k-points, 6 steps): 7 s on 16 vCPUs (AMD EPYC).", "r²SCAN single point with band energies (10 atoms, 360 k-points, bands at 484 k-points): 9 s on 16 vCPUs (AMD EPYC).", "Together these used 36 vCPU-minutes."]}}